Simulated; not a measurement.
{"formula": "Cu2InGaTe2Se2", "space_group": "C2", "property": "piezoelectric response", "method": {"name": "r²SCAN+rVV10, from the Berry phases and stresses of strained cells, the Born charges and the vibrations at Γ, at 0 K, with the response to a field in r²SCAN", "program": "dft", "known_error": "In our tests of r²SCAN on three crystals like wurtzite, d₃₃ was 2 to 20% from the measured one, and a soft crystal's coefficients, or those whose electrons' and atoms' parts largely cancel, can be much further off."}, "notes": ["The coefficients are the independent ones of one domain, in Voigt's notation, with x along a and y in the plane of a and b. e is for a held strain, and d for a free crystal.", "The values leave out spin–orbit coupling.", "The remaining notes are on the crystal's structure and ground state.", "r²SCAN+rVV10 puts Cu's and Ag's filled d levels too high, so such a compound's gap is typically 0.6 to 1.1 eV too narrow, and can close.", "With spin–orbit coupling a gap in r²SCAN+rVV10 is usually too narrow, so it needn't be nearer the real one than the gap without."], "caution": "Some of these results are doubtful; see the notes after them.", "values": {"largest_longitudinal_e_C_per_m2": 0.02, "largest_longitudinal_d_pC_per_N": 0.6, "largest_shear_d_pC_per_N": 1.2, "size_of_hydrostatic_d_pC_per_N": 0.1, "largest_longitudinal_g_mV_m_per_N": 4.8, "largest_thickness_coupling_k2_percent": 0.0, "largest_shear_thickness_coupling_k2_percent": 0.0, "largest_clamped_film_e31f_C_per_m2": 0.04, "largest_harvesting_figure_GPa": 0.0, "e_C_per_m2": {"e14": -0.03, "e16": 0.01, "e21": 0.0, "e22": 0.01, "e23": -0.03, "e25": -0.01, "e34": -0.01, "e36": 0.01}, "d_pC_per_N": {"d14": -0.9, "d16": 0.3, "d21": -0.1, "d22": 0.6, "d23": -0.6, "d25": -0.6, "d34": -0.3, "d36": 0.4}, "elastic_constants_GPa": {"C11": 100, "C12": 50.2, "C13": 30.5, "C22": 80.8, "C23": 50.2, "C33": 103, "C44": 33.5, "C55": 15.6, "C66": 34.6, "C15": 1.1, "C25": -0.1, "C35": 0.1, "C46": -0.5}}, "structure": {"cell": {"a": 8.336, "b": 11.744, "c": 5.893, "beta": 134.89}, "sites": [["Cu", "2a", 0, 0, 0], ["Cu", "2b", 0, 0.2748, 0.5], ["In", "2a", 0, 0.5055, 0], ["Ga", "2b", 0, 0.769, 0.5], ["Te", "4c", 0.2236, 0.1433, 0.9858], ["Se", "4c", 0.2354, 0.8826, 0.4725]], "relaxed_in": "r²SCAN+rVV10", "starting_structure": "a calculated one from the Materials Project"}, "ground_state": {"method": "r²SCAN+rVV10", "program": "dft", "energy_above_hull_meV_per_atom": 34, "magnetic_order": "none"}, "notes_on_the_results": {"notes": ["The longitudinal e is largest in size along (x, y, z) = (0.27, 0.52, 0.81), at −0.02 C/m². Of that, +0.58 comes from the electrons with the atoms held, and −0.60 from the atoms' shifts.", "A plate's most nearly longitudinal thickness vibration has a coupling k² of under 0.1%, however the plate is cut. A shear thickness vibration's k² is under 0.1% in any cut.", "In a film that its substrate holds in the plane, the transverse coefficient e₃₁,f, which is the charge on its faces for a stretch in the plane, is up to 0.04 C/m² in size, with the film's normal along b. The harvesting figure e₃₁,f²/ε is under 0.1 GPa.", "In size, the largest longitudinal d is 0.6 pC/N, along b. The largest voltage coefficient g of a plate with electrodes on its faces, which is d over the free crystal's permittivity, both along its normal, is 4.8 mV m/N, along b. The largest shear coefficient of any cut is 1.2 pC/N in size, with the field along (x, y, z) = (0.47, 0.80, 0.38), and the shear in a plane that contains the field. The hydrostatic coefficient, which is the polarisation that an equal pressure on all sides gives, is 0.1 pC/N in size. For a field along the polar axis, in whichever sense gives the larger result, the least of the three principal strain coefficients is −0.6 pC/N. That is no further from zero than its error of 0.8 pC/N, so its sign isn't settled.", "No total e here reaches 0.1 C/m², and two programs' values can differ by 0.02 C/m², so e and the figures that follow from it are rough."]}, "run_times": {"this_property": ["r²SCAN+rVV10 finite-difference Γ-point phonons with their ground state (8 atoms, 200 k-points): 3.0 min on 16 vCPUs (AMD EPYC).", "r²SCAN DFPT permittivity and Born charges with their ground state (8 atoms, 200 k-points, further k-points of its own for the field's response): 14 s on one H100 GPU.", "r²SCAN+rVV10 single point with Berry-phase polarisation, 9 runs (8 atoms, 8×8×8 k-mesh): 75 s to 2.1 min each on 16 vCPUs (AMD EPYC), summing to 15 min.", "Together these used 4.7 vCPU-hours and 14 s of an H100."]}}